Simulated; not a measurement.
{"formula": "Sr2Rh4Bi3", "space_group": "Cmce", "property": "relaxed structure and formation energy", "method": {"name": "r²SCAN", "program": "dft", "known_error": "On compounds other than oxides and halides in our tests, it missed measured formation enthalpies by 0.06 eV per atom and volumes by 1.6% on average. Its competing phases and elements may have used any of our builds. Put on one zero, their energies agreed within 0.13 meV per atom in nine of ten, but about one magnetic run in fifty ended in another state."}, "notes": ["A learned potential took the relaxation's first steps, and DFT finished it. No distortion of lower symmetry was looked for, except any that an order of spins or orbitals brings, so the crystal may be unstable against one.", "The hull is built from a list of measured and predicted phases of these elements, in the same method. Most of those were relaxed by a learned potential and then loosely by DFT, which in a few left the potential's cell as it was.", "In our tests the cohesive energies of 22 transition metals missed by 0.4 eV per atom on average, and a compound carries its elements' errors in proportion.", "Without spin–orbit coupling, which lowers free atoms of Tl, Pb, Bi and Po, the cohesive energy is too high.", "The states at the Fermi level are averaged over about 0.1 eV.", "A label such as Rh1 counts that element's sites, in the structure's order.", "The formation energy is relative to fcc Sr (ferromagnetic in r²SCAN, unlike the real metal; the moments lower that metal by about 8 meV per Sr atom), fcc Rh and rhombohedral Bi.", "Our list of phases has no other structure of this formula, so none was compared."], "structure": {"cell": {"a": 6.412, "b": 16.563, "c": 7.533}, "sites": [["Sr", "8f", 0, 0.1, 0.4183], ["Rh", "8e", 0.25, 0.4259, 0.25], ["Rh", "8f", 0, 0.17, 0.0134], ["Bi", "4a", 0, 0, 0], ["Bi", "8e", 0.25, 0.262, 0.25]], "relaxed_in": "r²SCAN", "before_relaxation": {"source": "a calculated one from the Alexandria database", "space_group": "Cmce", "cell": {"a": 6.453, "b": 16.744, "c": 7.587}, "sites": [["Sr", "8f", 0, 0.1, 0.417], ["Rh", "8e", 0.25, 0.4266, 0.25], ["Rh", "8f", 0, 0.1691, 0.0148], ["Bi", "4a", 0, 0, 0], ["Bi", "8e", 0.25, 0.2627, 0.25]]}}, "values": {"formation_energy_eV_per_atom": -0.419, "energy_above_hull_meV_per_atom": 78, "cohesive_energy_eV_per_atom": 4.0, "band_gap_eV": 0.0, "states_at_fermi_level_per_eV_per_atom": 0.65, "unenhanced_sommerfeld_coefficient_mJ_per_K2_per_mol_of_atoms": 1.53, "density_g_per_cm3": 10.08, "volume_Å3_per_atom": 22.22, "magnetic_order": "none", "formation_energy_with_spin_orbit_eV_per_atom": -0.373, "band_gap_with_spin_orbit_eV": 0.0, "states_at_fermi_level_with_spin_orbit_per_eV_per_atom": 0.64, "dimensions_of_bonding": 3, "is_polar": false, "nearest_neighbours_Å": {"Rh–Bi": 2.72, "Sr–Rh": 3.0}, "neighbours": {"Sr": "7 Rh at 3.00 to 3.53 Å, 7 Bi at 3.37 to 3.75 Å and 1 Sr at 3.53 Å", "Rh1": "3 Bi (1 at 2.72 and 2 at 2.76 Å), 4 Sr (2 at 3.00 and 2 at 3.53 Å) and 4 Rh (2 at 3.01 and 2 at 3.21 Å)", "Rh2": "5 Bi (2 at 2.79, 1 at 2.82 and 2 at 2.84 Å), 2 Rh at 3.01 Å and 3 Sr (1 at 3.26 and 2 at 3.45 Å)", "Bi1": "6 Rh (4 at 2.76 and 2 at 2.82 Å) and 6 Sr (2 at 3.56 and 4 at 3.66 Å) [icosahedron]", "Bi2": "5 Rh (1 at 2.72, 2 at 2.79 and 2 at 2.84 Å), 2 Bi at 3.21 Å and 2 Sr at 3.37 Å [2 more Sr at 3.75 Å]"}, "lowest_mixture_of_other_formulas": [{"formula": "Sr4Bi3", "space_group": "Pbam", "share_of_atoms": 0.389, "formation_energy_eV_per_atom": -1.114, "structure_is_by_analogy": true}, {"formula": "RhBi", "space_group": "P6_3/mmc", "share_of_atoms": 0.333, "formation_energy_eV_per_atom": -0.192, "structure_is_from": "the Materials Project"}, {"formula": "Rh", "share_of_atoms": 0.278}], "energy_above_that_mixture_meV_per_atom": 78}, "notes_on_the_results": {"notes": ["The values with spin–orbit coupling rest on a further run, with no atom moved. All the others leave it out. In our tests on four compounds of Pb, formation energies lay 0.12 eV per atom below measured enthalpies on average without the coupling, and 0.03 below with it. The coupling's change in the states at the Fermi level is only rough, above all near a band's edge, since its tetrahedra aren't corrected for the bands' curvature.", "The Sr₄Bi₃ in the mixture lies 25 meV per atom below a measured form, which is in space group I-43d (COD 4344124).", "No lower state came from starting with parallel or opposed spins."]}, "run_times": {"relaxation_and_ground_state": ["The learned potential PET-MAD, first guess at the structure, which DFT may not use (18 atoms): 14 s on 4 vCPUs (AMD EPYC).", "r²SCAN single point, 2 runs (18 atoms): 30 s (96 k-points, light settings) and 40 s (24 k-points, spin-polarised) on 4 vCPUs (Intel Xeon).", "r²SCAN single point, 9 runs (18 atoms): from 13 s to 43 s (both of those: 96 k-points, spin-polarised, light settings) on 16 vCPUs, summing to 3.9 min.", "r²SCAN relaxation (18 atoms, 120 k-points, 5 steps): 29 s on 16 vCPUs (Intel Xeon).", "r²SCAN single point with band energies (18 atoms, 120 k-points, bands at 110 k-points): 34 s on 16 vCPUs (Intel Xeon).", "r²SCAN single point with density of states (18 atoms, 48 k-points, 384-point k-mesh for the density of states): 21 s on 16 vCPUs (Intel Xeon).", "r²SCAN+SOC single point with density of states (18 atoms, 48 k-points, 384-point k-mesh for the density of states): 93 s on 16 vCPUs (Intel Xeon).", "Together these used 1.9 vCPU-hours."]}}